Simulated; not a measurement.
{"formula": "CdMnIn2Cl6", "space_group": "R-3", "property": "effective masses", "method": {"name": "r²SCAN+U+rVV10 without spin–orbit coupling or phonons, as the bare bands' conductivity masses, averaged over each edge's carriers at 300 K", "program": "The DFT code and BoltzTraP2 26.3.1", "known_error": "We have no test on magnets, whose masses depend strongly on the functional and the U."}, "notes": ["A carrier's mass is the harmonic mean over directions.", "The distance to the next band is the least at one k-point, among the states within 0.1 eV of the edge.", "The masses are averaged over magnetic domains.", "Spin–orbit coupling on its heavy atoms can change the masses markedly.", "The moments are held in their order, which a real crystal may have lost at 300 K. Another order, even of nearly the same energy, can halve or double a heavy mass.", "These masses can depend strongly on the U, and with the same U two codes differed by a quarter in one of our tests. Real carriers in such a crystal may hop as small polarons, which are left out.", "The remaining notes are on the crystal's structure and ground state.", "In our tests on five chlorides and bromides, the gap in r²SCAN with a U was up to 1.5 eV too narrow.", "r²SCAN+U+rVV10 can choose the wrong magnetic order, or give one to a crystal that really has none."], "values": {"electron_mass_mₑ": 0.54, "electron_masses_by_direction_mₑ": {"in the ab plane": 0.58, "along c": 0.48}, "electron_density_of_states_mass_mₑ": 0.54, "effective_density_of_conduction_states_at_300_K_per_cm3": 9.9e+18, "distance_to_the_next_conduction_band_of_its_spin_eV": 0.72, "hole_mass_mₑ": 2.1, "hole_masses_by_direction_mₑ": {"in the ab plane": 3.8, "along c": 1.1}, "hole_density_of_states_mass_mₑ": 6.2, "effective_density_of_valence_states_at_300_K_per_cm3": 3.9e+20, "distance_to_the_next_valence_band_of_its_spin_eV": 0.0}, "structure": {"cell": {"a": 7.2, "c": 17.179}, "sites": [["Cd", "3a", 0, 0, 0], ["Mn", "3b", 0, 0, 0.5], ["In", "6c", 0, 0, 0.2538], ["Cl", "18f", 0.0083, 0.4437, 0.2496]], "relaxed_in": "r²SCAN+U+rVV10 (U = 1.7 eV on Mn)", "starting_structure": "a calculated one from the Alexandria database"}, "ground_state": {"method": "r²SCAN+U+rVV10", "program": "dft", "energy_above_hull_meV_per_atom": 31, "magnetic_order": "antiferromagnetic"}, "notes_on_the_results": {"notes": ["The magnetic cell is twice as large as the crystal's primitive cell. That folds the bands, so the next band can be the same one, brought from another wavevector."]}, "run_times": {"this_property": ["r²SCAN+U+rVV10 single point with band energies, 7 runs (20 atoms, 108 k-points, spin-polarised): from 29 s (bands at 1 k-point) to 2.7 min (bands at 286 k-points) on 16 vCPUs (Intel Xeon), summing to 11 min.", "BoltzTraP2, band interpolation and Boltzmann transport (20 atoms, 12 bands, 604 irreducible k-points): 22 s on 4 vCPUs (Intel Xeon).", "Together these used 2.8 vCPU-hours."]}}